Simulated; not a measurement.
{"formula": "Sr2YGaTe5", "space_group": "Cmc2_1", "property": "orbital make-up of the electronic states", "method": {"name": "r²SCAN+rVV10, with Löwdin's projections of the states", "program": "our DFT code", "known_error": "In our tests on 61 crystals, our DFT code and VASP agreed within 0.05 eV on a centre and 1 point on a share nine times in ten, but another choice of orbitals often changes a share by 10 to 60% of itself, and typically moves a centre by 0.1 eV, or by 0.3 for an early metal's d and 0.7 for a metal's p."}, "notes": ["Our DFT code projects the states on free atoms' orbitals, made orthogonal by Löwdin's method, and our own script averages over energy, so counts and shares are approximate.", "A shell's centre is the mean energy of the middle 80% of its filled states, over all its element's atoms, and its marks are the means around their 10% and 90% points. Its count includes its share of the bonds, so a formally empty shell has one too.", "Energies are from the valence-band top, and states are counted down to −17 eV. A shell may have gaps between its marks, so its centre is a mean and needn't be a level. Weight in a distant band can pull a mark far out, and the centre too.", "The shares of the highest filled and the lowest empty state are means over any states that are degenerate with them. Those within 0.3 eV can differ, since a flatter band nearby can outweigh that state.", "The rest of the states lies in shells that aren't named, such as most elements' outer s, or in no orbital, as between the atoms. Most metals' empty p shells aren't projected on, so their neighbours' counts and shares take in part of that weight.", "The empty d shell of Sr is projected on for the shares, and not for the counts.", "The d shells of Sr and Y are wide enough to take in part of the neighbours' states, so their weight in the filled states can be too high.", "These states are calculated without spin–orbit coupling, which would split Te 5p.", "The remaining notes are on the crystal's structure and ground state.", "Without spin–orbit coupling, a narrow gap in r²SCAN+rVV10 of a compound of Sb, Te, Hg or Tl can be too wide as well as too narrow.", "With spin–orbit coupling a gap in r²SCAN+rVV10 is usually too narrow, so it needn't be nearer the real one than the gap without."], "values": {"filled_shells": {"Y 4d": {"electrons_per_atom": 1.8, "centre_eV": null, "lower_mark_eV": null, "upper_mark_eV": -1.0}, "Ga 4s": {"electrons_per_atom": 1.2, "centre_eV": -6.92, "lower_mark_eV": -11.6, "upper_mark_eV": -4.2}, "Ga 4p": {"electrons_per_atom": 1.9, "centre_eV": null, "lower_mark_eV": null, "upper_mark_eV": -1.6}, "Te 5s": {"electrons_per_atom": 1.8, "centre_eV": -10.41, "lower_mark_eV": -11.3, "upper_mark_eV": -8.2}, "Te 5p": {"electrons_per_atom": 4.8, "centre_eV": -1.88, "lower_mark_eV": -3.7, "upper_mark_eV": -0.6}}, "shares_within_0.3_eV_of_the_valence_band_top_percent": {"Te 5p": 90, "Sr 4d": 3, "Y 4d": 3, "Ga 4p": 1, "Te 5s": 1, "the rest": 2}, "shares_within_0.3_eV_of_the_conduction_band_bottom_percent": {"Ga 4s": 34, "Te 5p": 33, "Ga 4p": 11, "Te 5s": 6, "Sr 4d": 5, "Y 4d": 4, "the rest": 7}, "shares_of_the_highest_filled_state_percent": {"Te 5p": 94, "Y 4d": 2, "Sr 4d": 1, "Ga 4p": 1, "Te 5s": 1, "the rest": 2}, "shares_of_the_lowest_empty_state_percent": {"Ga 4s": 36, "Te 5p": 31, "Ga 4p": 10, "Te 5s": 8, "Sr 4d": 6, "Y 4d": 4, "the rest": 5}}, "structure": {"cell": {"a": 4.355, "b": 19.865, "c": 13.715}, "sites": [["Sr", "4a", 0, 0.1194, 0], ["Sr", "4a", 0, 0.1249, 0.3582], ["Y", "4a", 0, 0.2048, 0.6582], ["Ga", "4a", 0, 0.4404, 0.2521], ["Te", "4a", 0, 0.0438, 0.6399], ["Te", "4a", 0, 0.2937, 0.0055], ["Te", "4a", 0, 0.3134, 0.319], ["Te", "4a", 0, 0.3555, 0.6774], ["Te", "4a", 0, 0.4981, 0.9167]], "relaxed_in": "r²SCAN+rVV10", "starting_structure": "a calculated one from the Alexandria database"}, "ground_state": {"method": "r²SCAN+rVV10", "program": "our DFT code", "energy_above_hull_meV_per_atom": 9, "magnetic_order": "none"}, "notes_on_the_results": {"notes": ["Part of Y 4d lies far down, among the s bands, which pull its lower mark down to −9.0 eV, and can pull its centre too, which comes out at −2.57 eV, so neither is given as a value.", "Part of Ga 4p lies far down, among the s bands, which pull its lower mark down to −10.9 eV, and can pull its centre too, which comes out at −4.76 eV, so neither is given as a value."]}, "run_times": {"this_property": ["Our DFT code, r²SCAN+rVV10 single point with density of states, 2 runs (18 atoms, 147 k-points, 676-point k-mesh for the density of states): 3.6 to 4.0 min each on 16 vCPUs (AMD EPYC).", "Of these, the runs added for the analysis of the shells (methods run: r²SCAN+rVV10) used 58 vCPU-minutes.", "Of these, the runs added for the analysis of the band edges (methods run: r²SCAN+rVV10) used 64 vCPU-minutes.", "A calculation may also rest on runs that weren't added for it."]}}